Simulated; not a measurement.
{"formula": "Bi2Fe2Ga2O9", "space_group": "Pbam", "property": "band gap", "method": {"name": "HSE06, without phonons or spin–orbit coupling, but for the values that name the coupling", "program": "dft", "known_error": "In our tests on 44 magnetic insulators of 3d metals, HSE06 missed the measured gap, mostly an edge of absorption, by 0.7 eV on average, and was usually too wide."}, "notes": ["Excitations within a partly filled d shell can absorb light far below this gap.", "That is with the moments along c, and is only an estimate, since a magnet's band edges may be other states in the two methods.", "Coordinates of k are in the reciprocal axes of the conventional cell.", "The remaining notes are on the crystal's structure and ground state.", "r²SCAN+U can choose the wrong magnetic order, or give one to a crystal that really has none."], "caution": "The crystal's structure or ground state is in some doubt; see the notes after the results.", "values": {"band_gap_eV": 3.16, "gap_type": "indirect, but nearly direct", "valence_top_at": "zone-boundary point k = (0, 0.5, 0)", "conduction_bottom_at": "Γ", "least_direct_gap_eV": 3.18, "least_direct_gap_at": "Γ", "band_gap_with_spin_orbit_eV": 3.15, "sizes_of_the_largest_moments_within_atomic_spheres_μB": {"Fe": 4.02, "O": 0.22}}, "structure": {"cell": {"a": 8.045, "b": 8.4, "c": 5.966}, "sites": [["Bi", "4g", 0.1801, 0.3235, 0], ["Fe", "4e", 0, 0, 0.2591], ["Ga", "4h", 0.1469, 0.6617, 0.5], ["O", "2d", 0, 0.5, 0.5], ["O", "4g", 0.1522, 0.0654, 0], ["O", "4h", 0.1357, 0.0938, 0.5], ["O", "8i", 0.1281, 0.7891, 0.2441]], "relaxed_in": "r²SCAN+U (U = 2.5 eV on Fe)", "starting_structure": "a calculated one from the Open Quantum Materials Database"}, "ground_state": {"method": "r²SCAN+U", "program": "dft", "energy_above_hull_meV_per_atom": 8, "band_gap_eV": 2.17, "band_gap_with_spin_orbit_eV": 2.16, "magnetic_order": "antiferromagnetic"}, "notes_on_the_results": {"notes": ["The gap with spin–orbit coupling is HSE06's, less the 0.01 eV that the coupling takes from the gap in r²SCAN+U on this structure.", "The remaining notes are on the crystal's structure and ground state.", "In rougher runs, whose k-points may differ, another magnetic order lies only 2.8 meV per Fe above the one that is given, and has a gap in r²SCAN+U that is about 0.4 eV wider."]}, "run_times": {"this_property": ["HSE06 single point with band energies (30 atoms, 16 k-points, bands at 1 k-point, spin-polarised): 63 s on 16 vCPUs (AMD EPYC)."]}}